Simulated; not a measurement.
{"formula": "CoPdP2O7", "space_group": "C2", "property": "relaxed structure and formation energy", "method": {"name": "r²SCAN+U (U = 2.3 eV on Co)", "program": "dft", "known_error": "On oxides and halides with a U in our tests, it missed measured formation enthalpies by 0.03 eV per atom and volumes by 1% on average. Its competing phases and elements may have used any of our builds. Put on one zero, their energies agreed within 0.13 meV per atom in nine of ten, but about one magnetic run in fifty ended in another state."}, "notes": ["The hull is built from a list of measured and predicted phases of these elements, in the same method. Most of those were relaxed by a learned potential and then loosely by DFT, which in a few left the potential's cell as it was.", "The energies of the metals with a U, and of O₂, F₂ and Cl₂, each have a shift that is fitted to measured formation enthalpies.", "A label such as O1 counts that element's sites, in the structure's order.", "Our list of phases has no other structure of this formula, so none was compared.", "Its gap is called direct or indirect in the zone of the magnetic cell, which is twice as large as the crystal's primitive cell and folds its bands.", "In our tests on oxides, the gap in r²SCAN with a U missed measured ones by 0.5 eV on average, and was about as often too wide as too narrow.", "r²SCAN+U can choose the wrong magnetic order, or give one to a crystal that really has none."], "caution": "Some of these results are doubtful; see the notes after them.", "structure": {"cell": {"a": 6.957, "b": 8.409, "c": 4.569, "beta": 107.74}, "sites": [["Co", "2a", 0, 0, 0], ["Pd", "2a", 0, 0.6241, 0], ["P", "4c", 0.1935, 0.3226, 0.414], ["O", "2b", 0, 0.3786, 0.5], ["O", "4c", 0.1352, 0.8154, 0.2771], ["O", "4c", 0.1673, 0.1636, 0.2647], ["O", "4c", 0.223, 0.4608, 0.2116]], "relaxed_in": "r²SCAN+U (U = 2.3 eV on Co)", "before_relaxation": {"source": "a calculated one from the Open Quantum Materials Database", "space_group": "C2", "cell": {"a": 6.72, "b": 8.344, "c": 4.529, "beta": 105.8}, "sites": [["Co", "2a", 0, 0, 0], ["Pd", "2a", 0, 0.6227, 0], ["P", "4c", 0.1996, 0.323, 0.4125], ["O", "2b", 0, 0.3863, 0.5], ["O", "4c", 0.1299, 0.8147, 0.2796], ["O", "4c", 0.1689, 0.1623, 0.2642], ["O", "4c", 0.2351, 0.4627, 0.2086]]}}, "values": {"formation_energy_eV_per_atom": -1.885, "energy_above_hull_meV_per_atom": 60, "band_gap_eV": 0.99, "gap_is_direct": true, "least_direct_gap_eV": 0.99, "density_g_per_cm3": 4.43, "volume_Å3_per_atom": 11.57, "magnetic_order": "antiferromagnetic", "kind_of_order_is_decided_in_this_method": true, "net_moment_μB_per_formula_unit": 0.0, "dimensions_of_bonding": 3, "is_polar": true, "nearest_neighbours_Å": {"P–O": 1.49, "Co–O": 1.96, "Pd–O": 2.08}, "neighbours": {"Co": "6 O (2 at 1.96, 2 at 2.04 and 2 at 2.43 Å) [CoO₆ octahedron, uneven bonds, angles 81 to 104°]", "Pd": "6 O (2 at 2.08, 2 at 2.09 and 2 at 2.94 Å) [2 more O at 3.08 Å]", "P": "4 O at 1.49 to 1.58 Å", "O1": "2 P at 1.58 Å (145° apart)", "O2": "1 P at 1.55 Å, 1 Co at 2.04 Å and 1 Pd at 2.09 Å", "O3": "1 P at 1.49 Å, 1 Co at 1.96 Å (P–O–Co 152°) and 1 Pd at 2.94 Å", "O4": "1 P at 1.54 Å, 1 Pd at 2.08 Å (P–O–Pd 124°) and 1 Co at 2.43 Å"}, "shortest_distances_of_other_pairs_Å": {"Co–Pd": 3.16, "Pd–P": 3.2}, "lowest_mixture_of_other_formulas": [{"formula": "CoP2O6", "space_group": "C2/c", "share_of_atoms": 0.818, "formation_energy_eV_per_atom": -2.231, "structure_is_from": "the Materials Project"}, {"formula": "PdO", "space_group": "P4_2/mmc", "share_of_atoms": 0.182, "formation_energy_eV_per_atom": -0.66, "structure_is_from": "the Materials Project"}], "energy_above_that_mixture_meV_per_atom": 60}, "notes_on_the_results": {"notes": ["DFT reaches this structure both by itself and after a learned potential has taken the relaxation's first steps. No distortion of lower symmetry was looked for, except any that an order of spins or orbitals brings, so the crystal may be unstable against one.", "Through its 6 O, Co shares edges with 3 Pd, and corners with 6 P. Through its 6 O, Pd shares edges with 3 Co, and corners with 6 P. Through its 4 O, P shares corners with 3 Co, 3 Pd and 1 P (P–O–P 145°).", "The formation energy is relative to Co's fitted energy, fcc Pd (ferromagnetic in r²SCAN, unlike the real metal; the moments lower that metal by about 10 meV per Pd atom), black P (measured enthalpies usually start from red P or else from white P, which lies higher) and O₂'s fitted energy.", "Occupations of the d shells' natural orbitals, out of 1 for each spin, with U = 2.3 eV on Co: Co, majority 1.00 × 3, 0.99 × 2 and minority 0.99 × 2, 0.13, 0.06, 0.04.", "The electrons with a U may settle in several states, and this is the lowest that a search found in this cell."]}, "run_times": {"relaxation_and_ground_state": ["The learned potential PET-OMat, first guess at the structure, which DFT may not use (11 atoms): 11 s on 4 vCPUs (AMD EPYC).", "r²SCAN+U single point, 13 runs: from 12 s (11 atoms, 160 k-points, light settings) to 30 s (11 atoms, 192 k-points, spin-polarised, light settings) on 4 vCPUs, summing to 4.5 min.", "r²SCAN+U single point, 9 runs (spin-polarised): from 16 s (11 atoms, 288 k-points) to 35 s (22 atoms, 80 k-points, light settings) on 16 vCPUs (AMD EPYC), summing to 3.4 min.", "r²SCAN+U search for the lowest filling of the orbitals, 3 runs (spin-polarised, light settings): from 31 s (22 atoms, 12 k-points) to 78 s (11 atoms, 24 k-points) on 4 vCPUs (AMD EPYC), summing to 2.8 min.", "r²SCAN+U relaxation, 3 runs (11 atoms, spin-polarised): from 12 s (160 k-points, 2 steps) to 19 s (80 k-points, 8 steps) on 16 vCPUs (AMD EPYC), summing to 46 s.", "r²SCAN+U single point with band energies, 3 runs (22 atoms, 144 k-points, spin-polarised): from 34 s (bands at 30 k-points) to 55 s (bands at 138 k-points) on 16 vCPUs (AMD EPYC), summing to 2.1 min.", "Together these used 2.2 vCPU-hours."]}}